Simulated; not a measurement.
{"material": "amorphous Zr₅₉Ta₃₄Ni₇", "nominal_atomic_percent": {"Ni": 7.0, "Ta": 34.0, "Zr": 59.0}, "how_its_cells_were_made": "The learned potential PET-MAD-S 1.6 cooled 6 melts of about 100 atoms (starting temperature 2300 to 2400 K) at 18 to 55 K/ps, with its pressure corrected to DFT's, to 45% of their starting temperature, and then to 300 K in a few ps. VASP, in r²SCAN at one k-point, without spin, then relaxed each glass's atoms and volume at 0 K. So fast a quench leaves more disorder than a real glass has, and the composition may really crystallise or unmix.", "cell": "Number 5 of 6. One cell's values scatter about the glass's.", "atoms_in_the_cell": {"Ni": 7, "Ta": 34, "Zr": 59}, "structure": {"method": "A learned potential's quench, relaxed in r²SCAN by VASP.", "cubic_cell_side_angstrom": 12.736, "positions_angstrom": {"Ni": [[5.92, 5.83, 2.57], [7.87, 4.02, 2.97], [7.0, 2.32, 8.39], [11.97, 5.84, 5.14], [2.78, 4.95, 4.07], [0.27, 9.1, 11.73], [9.0, 9.35, 9.22]], "Ta": [[4.6, 1.4, 2.21], [5.7, 10.65, 11.78], [5.8, 4.53, 6.8], [10.96, 4.16, 9.07], [6.93, 3.42, 11.3], [12.44, 8.03, 4.0], [7.59, 9.09, 0.43], [1.69, 1.07, 7.22], [1.03, 1.74, 12.0], [1.87, 6.93, 5.4], [4.62, 1.88, 7.13], [2.45, 7.16, 12.39], [11.62, 12.08, 7.0], [11.53, 3.25, 11.54], [6.17, 3.5, 1.21], [9.35, 5.18, 11.22], [9.54, 0.31, 5.38], [0.72, 3.89, 4.75], [1.23, 4.5, 12.65], [11.01, 5.45, 0.63], [10.14, 5.81, 3.24], [4.5, 8.27, 10.7], [2.91, 11.93, 2.86], [8.07, 10.9, 4.28], [10.38, 0.47, 2.63], [4.74, 3.5, 9.27], [9.62, 2.11, 7.52], [12.69, 7.75, 0.95], [9.4, 12.36, 8.65], [9.13, 10.35, 6.89], [2.81, 1.0, 9.66], [6.19, 9.79, 5.97], [2.15, 2.54, 1.9], [0.62, 10.08, 2.57]], "Zr": [[3.45, 10.85, 10.14], [2.72, 9.92, 0.45], [12.3, 2.89, 6.93], [6.38, 10.14, 8.87], [5.1, 7.92, 0.95], [10.78, 0.41, 12.29], [12.3, 8.89, 6.87], [1.49, 11.0, 5.32], [7.07, 12.62, 7.03], [12.04, 1.03, 9.43], [4.89, 6.54, 8.36], [0.47, 5.47, 2.59], [3.69, 5.01, 1.68], [12.06, 2.77, 1.74], [6.8, 0.81, 12.72], [11.35, 10.4, 9.74], [9.92, 5.09, 6.51], [7.57, 5.7, 4.71], [1.23, 11.14, 8.24], [0.56, 0.0, 1.66], [2.69, 5.69, 10.09], [2.89, 4.33, 6.85], [12.56, 0.87, 4.51], [7.97, 6.08, 0.98], [5.27, 12.6, 4.62], [7.81, 4.76, 8.79], [5.3, 5.59, 11.67], [3.97, 9.65, 4.29], [2.51, 7.74, 2.64], [3.4, 8.9, 7.33], [7.53, 7.56, 7.29], [5.08, 3.55, 4.22], [8.54, 11.53, 1.44], [0.29, 5.92, 7.65], [12.4, 6.23, 10.82], [7.5, 1.27, 3.06], [1.31, 3.43, 9.6], [10.13, 8.07, 11.87], [5.71, 0.52, 9.93], [0.79, 11.7, 11.42], [1.41, 8.43, 9.67], [7.61, 2.71, 5.74], [3.87, 2.87, 11.89], [11.07, 10.7, 4.37], [10.17, 7.12, 8.86], [9.64, 8.04, 5.25], [10.04, 8.52, 2.27], [3.54, 0.02, 12.63], [5.54, 11.08, 1.95], [11.25, 10.53, 0.47], [8.95, 1.96, 10.38], [4.04, 11.85, 7.19], [7.4, 7.61, 10.59], [8.57, 11.0, 11.13], [6.99, 8.39, 3.29], [4.77, 6.81, 4.99], [9.13, 2.99, 0.84], [2.73, 1.64, 4.72], [10.28, 3.1, 4.17]]}}, "density": {"method": "The volume that VASP's r²SCAN gave after the learned potential's quench.", "known_error": "Against 31 measured amorphous metals it was 3% high on average, and its root-mean-square error in a change was 9%.", "g_per_cm3": 9.6}, "resistivity": {"method": "Calculated by the Kubo–Greenwood formula, in r²SCAN without spin, by our plane-wave PAW DFT code, at 500 eV on a shifted 3×3×3 mesh. The formula's delta function is broadened to a half-width of 0.1 eV at 1/e of its height. The conductivity is averaged over the axes. The structure is VASP's relaxed one, with no thermal motion, so the temperature enters only by the Fermi function. Spin–orbit coupling, localisation beyond the cell, and a real sample's impurities, voids and surfaces are left out.", "known_error": "It narrowly missed our bar on 93 measured amorphous metals with under 40% of Mn, Fe and Co. It was about 10% low on average, and the root-mean-square error of the logarithm was 26% (32% among films), against 53% for one constant. By a split made afterwards, the 71 that are based on transition metals give 21% against 28%, with 83% of clearly different pairs in the right order, where our bar is 85%. All ten that measure over 300 µΩ cm came out at 0.4 to 0.7 of that. Only one of the 93 held nitrogen, and none was a boride or phosphide of an early transition metal.", "at_300_k_microohm_cm": 141.0, "at_other_broadenings_microohm_cm": {"0.05 eV": 143.0, "0.2 eV": 135.0, "0.4 eV": 130.0}, "notes_on_the_results": {"cautions": ["Among the checked alloys that were calculated at 100 to 200 µΩ cm, one constant did as well as this method (22%), so a small difference from another such alloy may not be real."]}}, "density_of_states": {"method": "Our sums over the same levels, in r²SCAN without spin, by our plane-wave PAW DFT code, each broadened by exp(−x²/s²) with s = 0.15 eV, and counting both spins.", "known_error": "It wasn't checked against measurements. A measured Sommerfeld coefficient is larger than the bare one, by the electrons' coupling to vibrations and spins.", "at_the_fermi_level_per_ev_and_atom": 1.1}, "run_times": ["r²SCAN ground state and Kubo–Greenwood sums in our DFT code (100 atoms): 459 s on 16 vCPUs (AMD EPYC)."]}